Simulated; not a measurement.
{"formula": "Ni2Sc2O7", "space_group": "Fd-3m", "property": "Seebeck coefficient against doping and temperature", "of": {"carriers": "holes"}, "method": {"name": "Boltzmann equation at a constant relaxation time, on HSE06's bands with spin–orbit coupling", "program": "The DFT code and BoltzTraP2 26.3.1", "known_error": "In our only tests with gaps over 1 eV in r²SCAN, on three oxides and TiCoSb, whose gaps reach 2.2 eV, it fell short of all 14 measured coefficients, typically by a third. Our tests had bands that were fitted to HSE06's levels at fewer k-points."}, "notes": ["Each mass is that of one parabolic band with as many holes and the same conductivity or Seebeck coefficient.", "While one sign of carrier conducts, the coefficient depends on how the relaxation time changes with energy, and not on its length. The second set of values has scattering in proportion to the density of states, which in doped crystals missed measurements by more, nearly always falling short, and sometimes had the wrong sign.", "Doping only moves the Fermi level in the static crystal's bands, which is crude at 10²¹ per cm³. Phonon drag and polarons are left out, and whether the crystal can be so doped or so heated isn't calculated.", "The remaining notes are on the crystal's structure and ground state.", "In a compound of low-spin Fe, Co or Ni without moments, the gap in r²SCAN+U can be too wide as well as too narrow."], "caution": "Some of these results are doubtful; see the notes after them.", "structure": {"origin_choice": 2, "cell": {"a": 9.452}, "sites": [["Ni", "16c", 0, 0, 0], ["Sc", "16d", 0.5, 0.5, 0.5], ["O", "8b", 0.375, 0.375, 0.375], ["O", "48f", 0.3351, 0.125, 0.125]], "relaxed_in": "r²SCAN+U (U = 2.4 eV on Ni)", "starting_structure": "a guess, made by putting other elements into another crystal's structure, and relaxing or resizing it with learned potentials"}, "values": {"net_doping_per_cm3": [1e+18, 1e+19, 1e+20, 1e+21], "seebeck_coefficient_microvolt_per_K": {"300 K": [690, 493, 302, 135], "600 K": [787, 589, 391, 200], "900 K": [824, 626, 428, 231]}, "seebeck_coefficient_with_scattering_by_density_of_states_microvolt_per_K": {"300 K": [563, 366, 187, 74], "600 K": [702, 504, 310, 139], "900 K": [771, 573, 376, 190]}, "conductivity_over_relaxation_time_1e18_per_ohm_m_s": {"300 K": [0.021, 0.21, 2.1, 19], "600 K": [0.017, 0.17, 1.7, 16], "900 K": [0.014, 0.14, 1.4, 13]}, "undoped_seebeck_coefficient_microvolt_per_K": {"900 K": -275}, "undoped_seebeck_coefficient_with_scattering_by_density_of_states_microvolt_per_K": {"900 K": -939}, "undoped_conductivity_over_relaxation_time_1e18_per_ohm_m_s": {"900 K": 6.6e-05}, "undoped_carriers_of_each_sign_per_cm3": {"900 K": 1800000000000000.0}, "fermi_level_below_the_valence_band_top_eV": {"300 K": [-0.12, -0.06, 0.0, 0.08], "600 K": [-0.33, -0.21, -0.09, 0.04], "900 K": [-0.56, -0.38, -0.2, -0.01]}, "conductivity_mass_in_electron_masses": {"300 K": [1.3, 1.3, 1.4, 1.5], "600 K": [1.7, 1.7, 1.7, 1.8], "900 K": [2.1, 2.1, 2.1, 2.2]}, "seebeck_mass_in_electron_masses": {"300 K": [4.6, 4.6, 4.8, 5.3], "600 K": [4.9, 4.9, 4.9, 4.8], "900 K": [4.3, 4.3, 4.3, 4.2]}, "highest_power_factor_over_relaxation_time_1e10_W_per_m_K2_s": {"300 K": 35, "600 K": 63, "900 K": 69}, "doping_at_that_power_factor_per_cm3": {"300 K": 9e+20, "600 K": 1e+21, "900 K": 1e+21}, "seebeck_coefficient_at_that_power_factor_microvolt_per_K": {"300 K": 140, "600 K": 200, "900 K": 231}, "gap_of_these_bands_eV": 1.98}, "ground_state": {"method": "r²SCAN+U", "program": "dft", "energy_above_hull_meV_per_atom": 43, "magnetic_order": "none"}, "notes_on_the_results": {"notes": ["HSE06's levels were calculated at every k-point. A rough fit to them, from r²SCAN's bands, served only to choose the first of those k-points.", "The bands have a gap of 1.98 eV, against a gap of 1.00 eV in r²SCAN with spin–orbit coupling.", "Within 0.3 eV of their top, the valence bands have maxima at Γ (one valley, shared by 2 bands), at X (3 valleys, shared by 2 bands, 0.04 eV lower) and at Γ (one valley, 0.04 eV lower). Valleys with a barrier of under 15 meV between them count as one. Where two bands cross, the interpolation can make the crossing look like a valley.", "The sums count the calculated bands' states within 1.2 eV of the band edges, with BoltzTraP2's limit on the Fermi function's argument (fd._FD_XMAX) set to 60. For the second set, our script finds the mean squared velocity at each energy in bins of 0.005 meV, on up to eight randomly shifted k-meshes.", "BoltzTraP2 interpolated the bands from 55 k-points that symmetry leaves distinct, and misses further points near the edges by about 1 meV. As a check, the sums were repeated with those further points in the interpolation, with other random shifts. That changes the given tables of Seebeck coefficients and conductivities by 2% or less, with a coefficient's size taken as at least 86 μV/K and at most 500.", "The undoped values hang on the gap, and the coefficient above all on the assumption that electrons and holes have the same relaxation time. At 900 K they hold only for a perfect crystal, since a real one's defects can outnumber so few carriers. At 300 and 600 K so few carriers cross the gap that they aren't given.", "The highest power factor is sought among the dopings of 10¹⁷ to 10²¹ per cm³ that give the coefficient the carriers' own sign, and leave the Fermi level within 0.5 eV of the gap. At 600 and 900 K it is still rising at one of those limits."]}, "run_times": {"this_property": ["r²SCAN single point, 2 runs (22 atoms): 8 s (4×4×4 k-mesh) and 9 s (6×6×6 k-mesh) on 4 vCPUs (AMD EPYC).", "r²SCAN single point with band energies, 2 runs (22 atoms, 4×4×4 k-mesh): 8 s (bands at 5 k-points) and 11 s (bands at 20 k-points) on 4 vCPUs (AMD EPYC).", "r²SCAN+SOC single point with band energies, 6 runs (22 atoms, 4×4×4 k-mesh): from 12 s (bands at 7 k-points) to 29 s (bands at 58 k-points) on 16 vCPUs (AMD EPYC), summing to 97 s.", "Gaussian-process model of a hybrid's correction to the bands, 4 runs: 1 to 3 s each on 4 vCPUs (AMD EPYC), summing to 8 s.", "HSE06+SOC single point with band energies, 4 runs (22 atoms, 16 k-points, light settings): from 1.7 min to 2.1 min (both of those: bands at 12 k-points) on 16 vCPUs (AMD EPYC), summing to 7.8 min.", "HSE06+SOC single point with band energies, 2 runs (22 atoms, 16 k-points, light settings): 11 min (bands at 47 k-points) and 19 min (bands at 48 k-points) on 16 vCPUs (Intel Xeon).", "BoltzTraP2, band interpolation and Boltzmann transport, 2 runs (22 atoms, 15 bands): 28 s (55 irreducible k-points) and 28 s (83 irreducible k-points) on 4 vCPUs (AMD EPYC).", "BoltzTraP2, band interpolation and search for valleys (22 atoms, 15 bands, 55 irreducible k-points): 3 s on 4 vCPUs (AMD EPYC).", "Together these used 11 vCPU-hours."]}}